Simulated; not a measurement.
{"material": "AlN with Ca on 16.7% of the cation sites and Hf on 16.7% of the cation sites, as a (0001) film at -1% biaxial strain", "wanted": "its permittivity, stiffness and piezoelectric constants", "series": ["AlN with 8 X on cation sites and 8 Hf on cation sites, in a cell of 48 formula units, as a film at -1% strain: the element X changes", "AlN with 8 Ca on cation sites and 8 X on cation sites, in a cell of 48 formula units, as a film at -1% strain: the element X changes", "AlN with n Ca on cation sites and n Hf on cation sites, in a cell of 48 formula units, as a film at -1% strain: the number n changes", "AlN with 8 Ca on cation sites and 8 Hf on cation sites, in a cell of 48 formula units, as a film: the strain changes"], "method": "Plane-wave PAW DFT in our DFT code, at 0 K, in a neutral periodic cell of 48 formula units, Al32Ca8Hf8N48, with a smooth cutoff centred at 570 eV (510 in HSE06). Structures were searched with the learned potential PET-MAD, and relaxed on the forces of r²SCAN+rVV10. The cations are in one fixed quasi-random arrangement. The film is a bulk cell with no surfaces, whose plane is held at this strain from the same composition's stress-free wurtzite phase (positive is tensile). Its height is free. Values in r²SCAN, PBEsol and LDA are each relaxed again in that functional, on its own lattice. Gaps are between the last filled and the first empty level on four k-points that include Γ, after a search for lower electronic states, and HSE06's are on the r²SCAN+rVV10 structures. Optical permittivities and Born charges are by perturbation theory, on k-points that our DFT code refines. The ions' harmonic response, the stiffness and the Berry phases are by finite differences on the k-point (¼, ¼, ¼).", "definitions": "Permittivities are relative and at fixed strain, stiffnesses are at fixed field, and piezoelectric constants are the proper ones. All are those of one domain, with no part from moving walls, hopping defects or a change of phase. Axis 3 is c, from a cation to the anion that it bonds along c, and the tensors are averaged about it. d33f = e33/C33 and e31f = e31 − e33·C13/C33 are a clamped film's, kt² = e33²/(e33² + ε₀·ε33·C33), and the sound speed is the longitudinal one at open circuit. Stiffnesses are the slopes of the stress in the strained state, and C13 is that of σ3. The effective polar frequency is that at which one vibration with all the Born charges' strength would give the ions' part of the permittivity. The shifts are means along axis 3, for a field or a strain along it, and linearity is tested only there. Coordinations are Hoppe's effective ones.", "known_errors": ["Mean errors of r²SCAN+rVV10 against measurements at room temperature, with marks that were set beforehand: undoped wurtzites' stiffness, 5% on 15 values (mark 10%); undoped wurtzites' piezoelectric constants, 17% on 6 values (mark 20%); undoped wurtzites' static permittivity, 8% on 5 values (mark 15%); AlScN's stiffness, 5% on 14 values (mark 10%) and 8% on 6 changes with doping (mark 50%); AlScN's piezoelectric constants e, 10% on 11 values (mark 20%) and 22% on 2 changes with doping (mark 50%); AlScN's piezoelectric constants d, 13% on 7 values (mark 30%); d33 in wurtzite alloys other than AlScN, 57% on 4 values (mark 30%), which misses; their gain in d33, 37% on 6 changes with doping (mark 50%); AlN alloys' coupling, 36% on 7 values (mark 30%) and 65% on 2 changes with doping (mark 50%), which misses; AlN alloys' sound speed, 6% on 5 values (mark 7%) and 20% on 3 changes with doping (mark 50%); AlN alloys' static permittivity, 19% on 8 values (mark 20%); wurtzites' optical permittivity, 12% on 11 values (mark 10%) and 37% on 5 changes with doping (mark 50%), which misses.", "For AlN and its alloys alone, the sizes were off by these amounts: static permittivity −35 to +15% (9 values); constants e −13 to +24% (14 values); constants d −22 to +28% (9 values); coupling −4 to +94% (7 values); stiffness −16 to +14% (19 values); optical permittivity −6 to −3% (3 values).", "Most alloys' measured values are films' or resonators', and laboratories differ by up to about half, so that error may not all be the method's. Strained films, GaN's piezoelectric constants and hosts other than AlN, GaN and ZnO weren't checked against measurements.", "Against denser k-meshes, in three alloys, the semilocal permittivities, stiffnesses and e33 moved by 0.2% at most, and the shears' e by under 2%.", "In 8 polar cells VASP, along our DFT code's patterns of shifts, differed on average by 12.6% in the ions' part of ε33, 1.2% in e33 and 0.3% in C33.", "In 12 nitride alloys, the standard deviation between two or three quasi-random arrangements was 0 to 8% in e33, 1 to 12% in d33f and 0 to 5% in ε33."], "phases": {"wurtzite": {"static_permittivity_33": {"r²SCAN+rVV10": 12.1, "r²SCAN": 12.34, "PBEsol": 12.78, "LDA": 12.43}, "static_permittivity_11": {"r²SCAN+rVV10": 9.57, "r²SCAN": 9.58, "PBEsol": 10.19, "LDA": 10.02}, "optical_permittivity_33": {"r²SCAN+rVV10": 5.11, "r²SCAN": 5.08, "PBEsol": 5.62, "LDA": 5.57}, "optical_permittivity_11": {"r²SCAN+rVV10": 4.95, "r²SCAN": 4.92, "PBEsol": 5.42, "LDA": 5.37}, "e33_C_per_m2": {"r²SCAN+rVV10": 1.53, "r²SCAN": 1.42, "PBEsol": 1.61, "LDA": 1.74}, "e31_C_per_m2": {"r²SCAN+rVV10": -0.79, "r²SCAN": -0.79, "PBEsol": -0.79, "LDA": -0.81}, "e15_C_per_m2": {"r²SCAN+rVV10": -0.4, "r²SCAN": -0.38, "PBEsol": -0.41, "LDA": -0.43}, "d33f_pm_per_V": {"r²SCAN+rVV10": 6.29, "r²SCAN": 5.83, "PBEsol": 7.15, "LDA": 7.46}, "e31f_C_per_m2": {"r²SCAN+rVV10": -1.55, "r²SCAN": -1.47, "PBEsol": -1.63, "LDA": -1.75}, "thickness_coupling_kt2_percent": {"r²SCAN+rVV10": 8.3, "r²SCAN": 7.0, "PBEsol": 9.3, "LDA": 10.6}, "C33_GPa": {"r²SCAN+rVV10": 244, "r²SCAN": 243, "PBEsol": 225, "LDA": 233}, "C11_GPa": {"r²SCAN+rVV10": 280, "r²SCAN": 280, "PBEsol": 265, "LDA": 277}, "C12_GPa": {"r²SCAN+rVV10": 138, "r²SCAN": 134, "PBEsol": 134, "LDA": 142}, "C13_GPa": {"r²SCAN+rVV10": 120, "r²SCAN": 116, "PBEsol": 117, "LDA": 126}, "C44_GPa": {"r²SCAN+rVV10": 76, "r²SCAN": 77, "PBEsol": 71, "LDA": 74}, "sound_speed_along_c_km_per_s": {"r²SCAN+rVV10": 7.48, "r²SCAN": 7.45, "PBEsol": 7.25, "LDA": 7.34}, "gap_eV": {"r²SCAN+rVV10": 2.17, "r²SCAN": 2.2, "PBEsol": 1.81, "LDA": 1.76, "HSE06": 2.95}, "lattice_constants_A": {"r²SCAN+rVV10": [3.265, 5.193], "r²SCAN": [3.269, 5.206], "PBEsol": [3.27, 5.19], "LDA": [3.244, 5.141]}, "what_explains_them_in_r²SCAN+rVV10": {"c_over_a": 1.59, "mean_u": 0.3853, "least_and_most_buckling_of_a_column_A": [0.24, 0.77], "volume_per_cation_site_A3": 23.97, "density_g_per_cm3": 4.74, "by_element": {"Al": {"coordination": 3.9, "bond_A": 1.904, "bader_charge_e": 2.49, "born_charge_11_33_e": [2.62, 2.73], "shift_against_N_pm_per_MV_per_cm": 0.28, "shift_against_N_pm_per_percent_of_strain": 0.64}, "Ca": {"coordination": 4.0, "bond_A": 2.269, "bader_charge_e": 1.43, "born_charge_11_33_e": [2.19, 2.23], "shift_against_N_pm_per_MV_per_cm": 0.44, "shift_against_N_pm_per_percent_of_strain": 2.32}, "Hf": {"coordination": 4.0, "bond_A": 2.04, "bader_charge_e": 2.29, "born_charge_11_33_e": [3.5, 3.75], "shift_against_N_pm_per_MV_per_cm": 0.38, "shift_against_N_pm_per_percent_of_strain": 1.79}, "N": {"coordination": 3.5, "bond_A": 1.938, "bader_charge_e": -2.28, "born_charge_11_33_e": [-2.7, -2.82]}}, "mean_stress_in_the_plane_GPa": -2.9, "effective_polar_frequency_11_33_per_cm": [572, 485], "ions'_part_of_the_permittivity_33": {"linear": 6.99, "between fields of ±1 MV/cm": 7.0}, "with_the_ions_clamped": {"e33_C_per_m2": -0.56, "C33_GPa": 386}, "ions'_part_of_e33_C_per_m2": {"linear": 2.09, "between strains of ±0.5%": 2.08}}}}, "changes": {"from": "AlN with Ca on 16.7% of the cation sites and Hf on 16.7% of the cation sites, as a (0001) film at 0% biaxial strain", "the wurtzite phase's static permittivity along c": {"r²SCAN+rVV10": -0.43, "r²SCAN": -0.52, "PBEsol": -0.48, "LDA": -0.45, "methods_agree_on_the_sign": "yes"}, "the wurtzite phase's e33, in C/m²": {"r²SCAN+rVV10": -0.21, "r²SCAN": -0.19, "PBEsol": -0.24, "LDA": -0.26, "methods_agree_on_the_sign": "yes"}, "the wurtzite phase's d33 with its plane clamped, in pm/V": {"r²SCAN+rVV10": -1.48, "r²SCAN": -1.35, "PBEsol": -1.89, "LDA": -1.96, "methods_agree_on_the_sign": "yes"}, "the wurtzite phase's thickness coupling kt², in %": {"r²SCAN+rVV10": -2.6, "r²SCAN": -2.2, "PBEsol": -3.2, "LDA": -3.6, "methods_agree_on_the_sign": "yes"}, "the wurtzite phase's C33, in GPa": {"r²SCAN+rVV10": 20, "r²SCAN": 19, "PBEsol": 20, "LDA": 21, "methods_agree_on_the_sign": "yes"}}, "r²SCAN+rVV10_structure_of_the_wurtzite_phase": {"cell_A": [[9.795, 0.0, 0.0], [0.0, 11.31, 0.0], [0.0, 0.0, 10.386]], "fractional_positions": {"Al": "0.9984 0.0112 0.9953; 0.1672 0.2422 0.0013; 0.0012 0.1558 0.2468; 0.9940 0.0085 0.5028; 0.1533 0.2583 0.5033; 0.9958 0.1715 0.7477; 0.1598 0.4152 0.7430; 0.9870 0.6728 0.2644; 0.1586 0.9295 0.2586; 0.9897 0.4985 0.5168; 0.9882 0.6693 0.7426; 0.1568 0.9186 0.7488; 0.3288 0.1645 0.2600; 0.5077 0.4069 0.2591; 0.5104 0.2505 0.4950; 0.3345 0.4960 0.0177; 0.5048 0.7380 0.9976; 0.5132 0.9236 0.2640; 0.5189 0.7524 0.5029; 0.5129 0.9022 0.7426; 0.8344 0.2449 0.9887; 0.6720 0.1573 0.2599; 0.6755 0.9980 0.5028; 0.8342 0.2448 0.5046; 0.6718 0.1653 0.7371; 0.8315 0.4120 0.7441; 0.6587 0.4937 0.9974; 0.8359 0.9233 0.2626; 0.6780 0.4993 0.5071; 0.8285 0.7564 0.5110; 0.6732 0.6638 0.7450; 0.8413 0.9273 0.7437", "Ca": "0.1626 0.4035 0.2437; 0.3441 0.9902 0.9959; 0.3421 0.0041 0.4911; 0.3293 0.1579 0.7335; 0.5074 0.4148 0.7495; 0.3382 0.6875 0.7628; 0.6676 0.0032 0.9907; 0.8135 0.7647 0.9827", "Hf": "0.9941 0.4971 0.9843; 0.1470 0.7571 0.0109; 0.1567 0.7546 0.4972; 0.5031 0.2520 0.0093; 0.3389 0.6740 0.2360; 0.3318 0.4935 0.4958; 0.8334 0.4074 0.2507; 0.6736 0.6668 0.2515", "N": "0.9959 0.9979 0.1878; 0.1641 0.2164 0.1808; 0.9956 0.1694 0.4342; 0.1443 0.4231 0.4575; 0.0044 0.0117 0.6840; 0.1369 0.2632 0.6831; 0.0021 0.1754 0.9361; 0.1762 0.4125 0.9533; 0.9785 0.5212 0.1820; 0.1479 0.7577 0.2143; 0.9814 0.6585 0.4481; 0.1366 0.9197 0.4352; 0.9945 0.5013 0.7052; 0.1333 0.7604 0.6872; 0.0026 0.6623 0.9231; 0.1444 0.9166 0.9346; 0.3382 0.9952 0.2331; 0.5064 0.2431 0.2118; 0.3268 0.2083 0.4380; 0.5232 0.4166 0.4421; 0.3345 0.9557 0.7079; 0.5233 0.2358 0.6672; 0.3320 0.1834 0.9495; 0.4922 0.4236 0.9707; 0.3579 0.4986 0.2070; 0.5130 0.7642 0.1857; 0.3464 0.6756 0.4404; 0.5348 0.9024 0.4386; 0.3095 0.4982 0.6835; 0.5328 0.7481 0.6746; 0.3267 0.6636 0.0007; 0.5145 0.8763 0.9189; 0.6731 0.0004 0.2128; 0.8352 0.2369 0.1805; 0.6759 0.1645 0.4403; 0.8359 0.4120 0.4484; 0.6735 0.0002 0.6881; 0.8351 0.2504 0.6873; 0.6723 0.1904 0.9193; 0.8180 0.4095 0.9367; 0.6630 0.4899 0.1875; 0.8392 0.7615 0.2107; 0.6759 0.6613 0.4455; 0.8389 0.9181 0.4497; 0.6977 0.5106 0.6811; 0.8323 0.7561 0.6965; 0.6405 0.6409 0.9295; 0.8583 0.9410 0.9168"}}, "run_times": ["one phase's search with PET-MAD, and its r²SCAN+rVV10 relaxations in our DFT code, 2 runs (96 atoms): 187 to 205 s each on 8 vCPUs (AMD EPYC).", "one phase's r²SCAN+rVV10 relaxations in our DFT code as a clamped film, with starts and steps from PET-MAD (96 atoms): 134 s on 8 vCPUs (AMD EPYC).", "r²SCAN+rVV10 relaxations and responses to fields and strains, for 1 phase, in our DFT code (96 atoms): 1,008 s on 16 vCPUs (Intel Xeon).", "the phases relaxed again in r²SCAN, in our DFT code, with steps from PET-MAD (96 atoms): 75 s on 8 vCPUs (AMD EPYC).", "r²SCAN relaxations and responses to fields and strains, for 1 phase, in our DFT code (96 atoms): 1,955 s on 16 vCPUs (Intel Xeon).", "the phases relaxed again in PBEsol, in our DFT code, with steps from PET-MAD (96 atoms): 258 s on 8 vCPUs (Intel Xeon).", "PBEsol relaxations and responses to fields and strains, for 1 phase, in our DFT code (96 atoms): 628 s on 16 vCPUs (AMD EPYC).", "the phases relaxed again in LDA, in our DFT code, with steps from PET-MAD (96 atoms): 168 s on 8 vCPUs (Intel Xeon).", "LDA relaxations and responses to fields and strains, for 1 phase, in our DFT code (96 atoms): 1,207 s on 16 vCPUs (Intel Xeon).", "HSE06 single points in our DFT code, with a search for lower electronic states (96 atoms): 250 s on 16 vCPUs (AMD EPYC)."]}